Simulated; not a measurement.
{"formula": "CsGa(SeO3)2", "space_group": "C2/m", "property": "elastic stiffness", "method": {"name": "r²SCAN, from the stresses under small strains with the atoms relaxed, at 0 K", "program": "dft", "known_error": "In our tests of r²SCAN on semiconductors and insulators without moments, the bulk modulus was typically 6% from the measured one (167 crystals), and the shear modulus 4%, mostly too high (57)."}, "notes": ["The remaining notes are on the crystal's structure and ground state.", "The gap in r²SCAN is typically 20 to 30% too narrow, by our tests."], "caution": "Some of these results are doubtful; see the notes after them.", "structure": {"cell": {"a": 13.901, "b": 5.495, "c": 18.398, "beta": 107.7}, "sites": [["Cs", "2a", 0, 0, 0], ["Cs", "2d", 0, 0.5, 0.5], ["Cs", "4i", 0.0495, 0, 0.7073], ["Ga", "4i", 0.299, 0, 0.6347], ["Ga", "4i", 0.3433, 0, 0.1279], ["Se", "4i", 0.2061, 0, 0.4543], ["Se", "4i", 0.2359, 0, 0.9445], ["Se", "4i", 0.2418, 0, 0.2666], ["Se", "4i", 0.4454, 0, 0.8196], ["O", "4i", 0.1799, 0, 0.5396], ["O", "4i", 0.346, 0, 0.018], ["O", "4i", 0.3449, 0, 0.2355], ["O", "4i", 0.4207, 0, 0.7229], ["O", "8j", 0.0344, 0.2763, 0.8479], ["O", "8j", 0.1332, 0.242, 0.4109], ["O", "8j", 0.2258, 0.2595, 0.6721], ["O", "8j", 0.2429, 0.26, 0.1076]], "relaxed_in": "r²SCAN", "starting_structure": "a measured one from the Crystallography Open Database"}, "values": {"bulk_modulus_GPa": null, "shear_modulus_GPa": null, "young_modulus_GPa": null, "poisson_ratio": null, "elastically_stable": null, "elastic_constants_GPa": null, "density_g_per_cm3": 4.53}, "ground_state": {"method": "r²SCAN", "program": "dft", "energy_above_hull_meV_per_atom": 0, "magnetic_order": "none"}, "notes_on_the_results": {"notes": ["A strain of about 1% moves atoms by up to 0.19 Å, too far for the stresses to be taken as linear in it, so there are no reliable elastic constants. The crystal is very soft along that motion, or unstable. Atoms of the site O8, counting that element's sites in the structure's order, move furthest, one of them roughly along [1−21], under the strain ε₂ = −1%, ε₄ = +1.5% (x along a and y in the plane of a and b).", "A linear fit to the stresses all the same gives, in GPa, C₁₁ = 44.6, C₁₂ = 18.3, C₁₃ = 25.3, C₂₂ = 123, C₂₃ = 36.3, C₃₃ = 84.4, C₄₄ = 12.2, C₅₅ = 18.8, C₆₆ = 10.9, C₁₅ = −3.2, C₂₅ = 4.7, C₃₅ = 12.6, C₄₆ = −12.4 (atoms relaxed under strains of about 1%, x along a and y in the plane of a and b). By those the crystal would be mechanically unstable, but such a fit can't show that it is. These numbers may be far off, and don't count as results."]}, "run_times": {"this_property": ["r²SCAN relaxation in a fixed cell for the elastic constants, 8 runs (40 atoms, 36 k-points): from 38 s (6 steps) to 76 s (8 steps) on 16 vCPUs, summing to 7.0 min."]}}